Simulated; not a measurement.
{"formula": "Pd2Br6Cl", "space_group": "C2/c", "property": "magnetic ground state among collinear orders", "method": {"name": "r²SCAN+rVV10", "program": "dft", "known_error": "On insulators without a U in our tests, it told rightly whether a magnet has a net moment or is an antiferromagnet in 124 of 135, missed measured ordered moments by 0.4 μB on average, and gave an order to 9 of 22 that really have none. Its competing phases and elements may have used any of our builds. Put on one zero, their energies agreed within 0.13 meV per atom in nine of ten, but about one magnetic run in fifty ended in another state."}, "notes": ["The moments are spins alone, and a site's is that within a sphere whose radius is about 0.4 of its atom's shortest bond.", "A label such as Br1 counts that element's sites, in the structure's order."], "caution": "Some of these results are doubtful; see the notes after them.", "values": {"magnetic_order": "antiferromagnetic", "kind_of_order_is_decided_in_this_method": false, "net_moment_μB_per_formula_unit": 0.0, "site_moments_μB": {"Pd": [0.29, -0.29], "Br1": [0.09, -0.09], "Br3": [0.07, -0.07], "Cl": [0.09, -0.09]}, "list_of_orders": [{"order": "the ground state's order (spins opposed in half of the Pd–Pd pairs at 3.60 Å and none at 3.81 Å)", "energy_meV_per_magnetic_atom": -0.6}, {"order": "parallel spins", "energy_meV_per_magnetic_atom": 0}, {"order": "spins opposed in all of the Pd–Pd pairs at 3.60 Å and none at 3.81 Å", "energy_meV_per_magnetic_atom": 0.1}, {"order": "spins opposed in all of the Pd–Pd pairs at 3.60 Å and half at 3.81 Å", "energy_meV_per_magnetic_atom": 1.7}]}, "structure": {"cell": {"a": 14.82, "b": 10.729, "c": 6.751, "beta": 112.18}, "sites": [["Pd", "8f", 0.242, 0.0827, 0.4859], ["Br", "8f", 0.133, 0.0717, 0.046], ["Br", "8f", 0.1435, 0.2536, 0.5457], ["Br", "8f", 0.1575, 0.4182, 0.093], ["Cl", "4e", 0, 0.5947, 0.25]], "relaxed_in": "r²SCAN+rVV10", "starting_structure": "a calculated one from the Alexandria database"}, "ground_state": {"method": "r²SCAN+rVV10", "program": "dft", "energy_above_hull_meV_per_atom": 87}, "notes_on_the_results": {"notes": ["By their coarse meshes of k-points, the list's energies can be several meV off.", "The magnetic order is undecided, since the lowest states are too close to rank with confidence. One of them has a net moment of 1.0 μB per formula unit, and the values are for another. Spins are opposed in half of the Pd–Pd pairs at 3.60 Å and in none at 3.81 Å.", "This is the lowest state found from 12 collinear starts. The list's distances and energies, per Pd, are from rougher runs with fewer k-points, on the structure relaxed from parallel spins. With the full k-points, and relaxed only where that promised a gain, this state lies 0.4 meV per Pd below parallel spins. Relaxing this order promised next to no gain, so its structure is the one to which the parallel start relaxed. The gap depends on the order: in r²SCAN+rVV10 and on the same k-points, another state, with a net moment of 1.0 μB per formula unit, has a gap that is 0.07 eV narrower. The list leaves out further states, from +2.3 up.", "In r²SCAN+rVV10, a gap as narrow as this crystal's is often half the real one, or less."]}}